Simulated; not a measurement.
{"property": "migration barrier, by several methods", "host": "BAs", "host_structure": "zinc-blende", "defect": "interstitial Al", "charge": 1, "unpaired_electrons": 0, "definition": "The highest point of the lowest path that was found on which the guest can travel without end in at least one direction, counted from the defect's lowest form (a form is a relaxed local minimum), at a fixed charge and spin. As for diffusion in equilibrium, the path needn't pass through that form, though a guest that starts there has to get out of it first. The guest may take a host atom's site while that atom stays beside it (within 3.3 Å for the lowest form, unless the path has a lower one, and about 4.7 Å on the way, or 0.3 Å more in the larger cell). It leaves out the energy to form the defect, and any trapping at others. That path is r²SCAN's, for travel in all three dimensions. A rough first look in r²SCAN tried the charges +3 and +1. This one was taken as the lowest of those over part of the gap. It needn't be the stable one at a given Fermi level.", "in_every_method": "The structures are r²SCAN's, in fixed supercells on the host's r²SCAN lattice, and the other methods' values are at those. A method shares the doubts of those that it builds on. There is no zero-point, thermal or spin–orbit term, and the two functionals have no added dispersion term. The values are for supercells with no spin polarisation, and a state with opposite moments on two parts of the defect can be lower. A charged cell has a uniform background, and no correction, which would nearly cancel in a barrier.", "check_against_measurements": "Only the two functionals were set against measurements of anything like this defect. The search can miss a lower form or path, which no later method would mend, and a measured barrier can include trapping or be along a harder direction.", "methods": [{"method": "r²SCAN", "program": "dft", "how": "Plane-wave PAW DFT, on the host's r²SCAN lattice, with the supercell fixed and all atoms free. Forms were relaxed from many starts and joined by climbing-image elastic bands, in r²SCAN at 420 eV, in 64 sites with 2×2×2 k-points. The search then went on from its low forms and hops in 216 sites with one mean-value k-point. In all it took 89 relaxations and 68 bands in r²SCAN. r²SCAN's barrier is from single points on the deciding structures, at 520 eV with 2×2×2 k-points. Those runs were made earlier, and aren't among the times below.", "known_error": "It missed 10 loosely measured barriers of interstitials, most in nitrides, by 0.43 eV on average (at worst 1.15 too low).", "doubts": ["Some of these results are doubtful; see the notes after them."], "barrier_eV": 0.91, "notes_on_the_results": {"doubts": ["In r²SCAN a form with the displaced host atom further from the guest, or the host further rearranged, lies up to 0.7 eV below the lowest compact form. It isn't the zero here, so the barrier may be too low by that much, or the defect may break up before it travels."]}}, {"method": "HSE06", "program": "dft", "how": "r²SCAN's value, plus the change from r²SCAN to HSE06 in self-consistent single points, in 64 sites at 520 eV with 2×2×2 k-points.", "known_error": "With its own structures it did about as well as r²SCAN on those.", "barrier_eV": 0.8}, {"method": "RPA+ on r²SCAN's orbitals", "program": "dft", "how": "r²SCAN's value, plus the change from r²SCAN to exact exchange with random-phase correlation and a local short-range correction, evaluated once on r²SCAN's orbitals. That is for the whole cell of 64 sites at 500 eV, without the cores' correlation, at the one k-point (½, ½, 0).", "known_error": "It wasn't checked on this sort of defect, and was no nearer than r²SCAN to other guests' measured barriers. Another k-point moved its change by up to 0.24 eV in a test with a small gap, and by 0.03 or less in four others.", "barrier_eV": 0.93, "each_run_with_its_scf": ["10.9 minutes on 32 vCPUs, with 18 GiB", "13.2 minutes on 32 vCPUs, with 18 GiB"]}, {"method": "RPA+ on HSE06's orbitals", "program": "dft", "how": "HSE06's value, plus the change from HSE06 to exact exchange with random-phase correlation and a local short-range correction, evaluated once on HSE06's orbitals. That is for the whole cell of 64 sites at 500 eV, without the cores' correlation, at the one k-point (½, ½, 0).", "known_error": "It wasn't checked on this sort of defect, and was no nearer than r²SCAN to other guests' measured barriers. Other k-points moved its change by up to 0.05 eV in five hops in Si and Ge.", "barrier_eV": 0.92, "each_run_with_its_scf": ["13.8 minutes on 32 vCPUs, with 21 GiB", "12.8 minutes on 32 vCPUs, with 21 GiB"]}, {"method": "CCSD(T) embedded in RPA+", "program": "dft", "how": "The value in RPA+ on HSE06's orbitals, plus the change when coupled cluster with singles, doubles and perturbative triples replaces it for 74 electrons on and around 1 Al, 7 B and 4 As, in the same cell and at the same k-point. It keeps about 8 to 11 virtual natural orbitals for each occupied one, with an MP2 correction for more. The rest of the crystal stays in RPA+.", "known_error": "It wasn't checked on this sort of defect, and was no nearer than r²SCAN to other guests' measured barriers. A larger region or more virtual orbitals moved it by up to 0.03 eV in five simple closed-shell hops.", "doubts": ["Some of these results are doubtful; see the notes after them."], "barrier_eV": 0.86, "each_run_with_its_scf_and_rpa": ["60.1 minutes on 32 vCPUs, with 39 GiB", "62.6 minutes on 32 vCPUs, with 39 GiB"], "notes_on_the_results": {"doubts": ["The region's orbitals weren't clearly set apart from the rest in both structures, so the two regions may not be alike."]}}], "warnings_in_those_runs": {"correlation_precision": "With these settings, the correlated method runs partly below double precision."}, "structures": {"about": "r²SCAN's places in the smaller cell, in Å, of the atoms near the change, at the minimum and then at the saddle, where like atoms are paired by nearness. The saddle needn't lie beside the minimum, so the arrows needn't show a single hop, and an atom's periodic image may be nearer to the guest than the place that is shown. A star marks CCSD(T)'s region.", "unit_cell_ang": [[4.784, 0.0, 0.0], [0.0, 4.784, 0.0], [0.0, 0.0, 4.784]], "supercell_ang": [[0.0, 0.0, 9.568], [9.568, 0.0, 0.0], [0.0, 9.568, 0.0]], "atoms": ["Al* 0.00 0.00 0.00 → -1.52 0.00 0.58", "B* 1.90 -0.58 -1.90 → 0.22 0.19 -0.26", "As* 0.99 -1.85 -0.99 → 1.24 -1.22 -1.25", "As* -1.31 -1.36 1.31 → -1.64 -1.89 1.78", "B* 2.70 0.37 -2.70 → 2.42 -0.04 -2.43", "B* 0.03 -2.46 2.41 → 0.12 -2.53 2.48", "B* -0.11 -2.62 -2.50 → 0.03 -2.41 -2.41", "B* 2.50 -2.62 0.11 → 2.41 -2.42 -0.03", "As* 1.40 1.29 1.27 → 1.27 1.22 1.12", "B* -2.41 -0.04 2.41 → -2.47 -0.05 2.52", "B* -2.41 -2.46 -0.03 → -2.44 -2.49 -0.03", "As* -1.27 1.29 -1.40 → -1.06 1.31 -1.44", "As -3.55 1.16 1.16 → -3.64 1.19 1.17", "B -2.38 2.38 -0.05 → -2.32 2.36 -0.07", "As 3.67 -1.20 -3.67 → 3.61 -1.22 -3.60", "As -1.17 -3.64 3.58 → -1.13 -3.71 3.64", "As 1.22 1.29 -3.73 → 1.25 1.17 -3.65", "As 3.73 1.29 -1.22 → 3.61 1.18 -1.24", "As -3.58 -3.64 1.17 → -3.64 -3.69 1.16", "As -3.57 -1.23 3.57 → -3.65 -1.26 3.65", "As -1.26 -3.71 -1.23 → -1.17 -3.60 -1.21", "As 1.23 -3.71 1.26 → 1.24 -3.63 1.17", "As -3.56 -1.22 -1.23 → -3.55 -1.20 -1.23", "B -2.36 -4.82 2.36 → -2.36 -4.84 2.37", "B -2.40 -0.03 -2.47 → -2.34 0.00 -2.46", "B 2.48 2.43 -0.03 → 2.45 2.40 -0.04", "B -2.36 -2.42 4.76 → -2.36 -2.45 4.79", "As 3.65 -3.65 -1.22 → 3.62 -3.61 -1.22", "As 1.22 -3.65 -3.65 → 1.23 -3.61 -3.61", "B 0.03 2.43 -2.48 → 0.10 2.48 -2.54", "As -1.16 1.16 3.55 → -1.16 1.17 3.57", "B -4.76 -2.42 2.36 → -4.79 -2.44 2.37", "B 0.02 -4.84 -0.02 → 0.03 -4.81 -0.03"]}, "run_times": ["r²SCAN single point, in the DFT code, 2 runs (65 atoms): 19 to 21 s each on 16 vCPUs (AMD EPYC).", "HSE06 single point, in the DFT code, 2 runs (65 atoms): 85 to 86 s each on 16 vCPUs (AMD EPYC).", "RPA+ single point on r²SCAN's orbitals, in the DFT code, 2 runs (65 atoms): 655 to 792 s each on 32 vCPUs (AMD EPYC).", "RPA+ single point on HSE06's orbitals, in the DFT code, 2 runs (65 atoms): 768 to 830 s each on 32 vCPUs (AMD EPYC).", "CCSD(T) within RPA+ single point on HSE06's orbitals, in the DFT code, 2 runs (65 atoms): 3,606 to 3,761 s each on 32 vCPUs (AMD EPYC)."]}